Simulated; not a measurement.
{"formula": "SnBr4·5H2O", "space_group": "C2/c", "property": "electric field gradients and quadrupole couplings", "method": {"name": "r²SCAN+rVV10", "program": "dft", "known_error": "In our tests on 74 crystals, 83 quadrupole couplings of various elements lay typically 10% from the measured ones, and within 25% four times in five, though small ones can be far off."}, "notes": ["The gradients are for atoms at rest. Vzz is the tensor's principal value of largest size. A coupling is the size of eQVzz/h, for the isotope's tabulated quadrupole moment Q (Stone, IAEA, INDC(NDS)-0833, 2021). A site's number counts its element's sites in the structure's order.", "Spin–orbit coupling is left out, which can move the gradients at and beside Sn. In our tests it moved some heavy elements' by next to nothing, and Bi's in Bi₂Se₃ by over half.", "Our tests had no ²H. Where water or a CH₃, NH₃ or NH₄ group turns, a measured coupling is an average, and can be far smaller.", "The remaining notes are on the crystal's structure and ground state.", "In a crystal of molecules, the gap in r²SCAN+rVV10 was typically 35 to 45% narrower than by G₀W₀ in our tests."], "caution": "Some of these results are doubtful; see the notes after them.", "values": {"sites": {"Sn": {"Vzz_1e21_V_per_m2": -3.87, "asymmetry": 0.23}, "O1": {"Vzz_1e21_V_per_m2": -14.2, "asymmetry": 0.76, "isotope": "17O", "quadrupole_coupling_size_MHz": 8.8, "highest_NQR_line_MHz": 2.42}, "O2": {"Vzz_1e21_V_per_m2": -14.7, "asymmetry": 0.41, "isotope": "17O", "quadrupole_coupling_size_MHz": 9.11, "highest_NQR_line_MHz": 2.65}, "O3": {"Vzz_1e21_V_per_m2": -11.7, "asymmetry": 0.95, "isotope": "17O", "quadrupole_coupling_size_MHz": 7.24, "highest_NQR_line_MHz": 1.93}, "H1": {"Vzz_1e21_V_per_m2": 3.99, "asymmetry": 0.11, "isotope": "2H", "quadrupole_coupling_size_MHz": 0.276, "highest_NQR_line_MHz": 0.215}, "H2": {"Vzz_1e21_V_per_m2": 3.1, "asymmetry": 0.11, "isotope": "2H", "quadrupole_coupling_size_MHz": 0.214, "highest_NQR_line_MHz": 0.167}, "H3": {"Vzz_1e21_V_per_m2": 2.8, "asymmetry": 0.17, "isotope": "2H", "quadrupole_coupling_size_MHz": 0.194, "highest_NQR_line_MHz": 0.153}, "H4": {"Vzz_1e21_V_per_m2": 2.91, "asymmetry": 0.15, "isotope": "2H", "quadrupole_coupling_size_MHz": 0.201, "highest_NQR_line_MHz": 0.158}, "H5": {"Vzz_1e21_V_per_m2": 3.89, "asymmetry": 0.09, "isotope": "2H", "quadrupole_coupling_size_MHz": 0.269, "highest_NQR_line_MHz": 0.207}, "Br1": {"Vzz_1e21_V_per_m2": 42.2, "asymmetry": 0.1, "Vzz_axis": "towards a neighbouring Sn", "isotope": "79Br", "quadrupole_coupling_size_MHz": 315, "highest_NQR_line_MHz": 158}, "Br2": {"Vzz_1e21_V_per_m2": 39.0, "asymmetry": 0.09, "Vzz_axis": "towards a neighbouring Sn", "isotope": "79Br", "quadrupole_coupling_size_MHz": 291, "highest_NQR_line_MHz": 146}}}, "structure": {"cell": {"a": 12.698, "b": 9.997, "c": 8.751, "beta": 105.6}, "sites": [["Sn", "4e", 0, 0.2397, 0.25], ["O", "4e", 0, 0.6924, 0.25], ["O", "8f", 0.075, 0.0724, 0.3894], ["O", "8f", 0.1354, 0.1097, 0.7038], ["H", "8f", 0.0312, 0.3665, 0.8388], ["H", "8f", 0.0917, 0.1885, 0.7172], ["H", "8f", 0.1059, 0.0781, 0.5067], ["H", "8f", 0.1103, -0.0047, 0.8362], ["H", "8f", 0.2108, 0.1406, 0.7378], ["Br", "8f", 0.1205, 0.4048, 0.447], ["Br", "8f", 0.1471, 0.2193, 0.098]], "relaxed_in": "r²SCAN+rVV10", "starting_structure": "a measured one from the Crystallography Open Database"}, "ground_state": {"method": "r²SCAN+rVV10", "program": "dft", "energy_above_hull_meV_per_atom": 0, "magnetic_order": "none"}, "notes_on_the_results": {"notes": ["By Löwdin's projections, Br1's p orbital along the axis of Vzz holds 1.54 electrons, and the two across it 1.93 each on average; Br2's p orbital along the axis of Vzz holds 1.56 electrons, and the two across it 1.93 each on average. These counts move charge from anions to cations, so they compare only between sites with like neighbours, and to about 0.03 electron. In our tests such counts followed large changes of a gradient, but not always those of about 10%.", "Where the asymmetry is near 1, Vzz's sign and axis say little."]}, "run_times": {"this_property": ["r²SCAN+rVV10 single point with electric field gradients (40 atoms, 84 k-points): 14 s on 16 vCPUs (AMD EPYC).", "r²SCAN+rVV10 single point (40 atoms, 84 k-points): 23 s on 16 vCPUs (AMD EPYC).", "Together these used 9.9 vCPU-minutes."]}}